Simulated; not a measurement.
{"formula": "MnCr2VO8", "space_group": "Cmmm", "property": "optical response and colour of a metal", "method": {"name": "r²SCAN+U (U = 1.7 eV on Mn, 1 eV on Cr and 1 eV on V)", "program": "dft", "known_error": "In our tests on 21 metals, its reflectance near 633 nm missed the measured one by 4 percentage points in the median, but by 19 to 28 in copper, TiN and AuAl₂, and in an earlier test by 38 in VN."}, "notes": ["The spectrum is that of independent particles, without local fields or spin–orbit coupling. The free electrons' damping isn't calculated, but taken as 0.1 eV. The transitions between bands are smeared by 0.1 eV, and their lifetimes, which would smooth peaks and dips, are left out.", "A reflectance is a flat surface's at normal incidence, and the colour is that of its mirror reflection in daylight. They and ε are means over polarisations. The film is free-standing and has that mean ε, and the sunlight is AM1.5G. The sphere is far smaller than the wavelength, and a value for a range is a mean over photon energy. The dip is the lowest clear local minimum from 390 to 750 nm, and its place is only rough.", "These are the figures of the magnetic order that is given, and can change much with that order. The plasma energy and colour can be far off if the moments are false.", "The lowest plasmon is taken as the first energy at which ε₁ rises through zero with an ε₂ under 2, or under 5 if that zero is sharp. The strongest peak of energy loss can lie far higher. Over 8 eV ε₁ often grazes zero, so the plasmon can be many eV wide, and another zero could have counted. Its energy hasn't been tested against measurement.", "The remaining notes are on the crystal's structure and ground state.", "r²SCAN+U can choose the wrong magnetic order, or give one to a crystal that really has none."], "caution": "The crystal's structure or ground state is in some doubt; see the notes after the results.", "structure": {"cell": {"a": 6.266, "b": 6.337, "c": 5.768}, "sites": [["Mn", "2a", 0, 0, 0], ["Cr", "4l", 0, 0.5, 0.2488], ["V", "2d", 0, 0, 0.5], ["O", "4g", 0.2997, 0, 0], ["O", "4h", 0.3009, 0, 0.5], ["O", "8n", 0, 0.1919, 0.2544]], "relaxed_in": "r²SCAN+U (U = 1.7 eV on Mn, 1 eV on Cr and 1 eV on V)", "starting_structure": "a calculated one from the Alexandria database"}, "values": {"unscreened_plasma_energy_of_free_electrons_eV": 1.79, "least_unscreened_plasma_energy_over_polarisations_eV": 1.49, "polarisation_of_plasmon_and_onset": "along c", "lowest_plasmon_eV": 11.54, "interband_onset_eV": null, "reflectance_percent": {"450 nm": 31, "550 nm": 22, "633 nm": 26, "650 nm": 27}, "permittivity_at_633_nm": {"ε1": 5.6, "ε2": 5.2}, "dip_in_reflectance": {"wavelength_nm": 550, "reflectance_percent": 22}, "interband_ε2": {"0.5 eV": 1.7, "0.75 eV": 4.6, "1 eV": 5.4, "1.25 eV": 5.2, "1.5 eV": 5.0, "2 eV": 4.8, "3 eV": 8.3, "5 eV": 7.1}, "colour_CIELAB": {"L*": 56, "a*": 7, "b*": -11, "C*": 13}, "sunlight_absorbed_by_an_opaque_piece_percent": 72, "daylight_through_a_10_nm_film_percent": 66, "width_of_hyperbolic_range_eV": 0.0, "absorption_of_a_small_sphere_in_water_um2_per_um3": {"400 to 700 nm": 8.3, "700 to 1350 nm": 5.4}, "mean_interband_ε2_from_800_to_2500_nm": 4.7}, "ground_state": {"method": "r²SCAN+U", "program": "dft", "energy_above_hull_meV_per_atom": 46, "magnetic_order": "ferrimagnetic", "kind_of_order_is_decided_in_this_method": false}, "notes_on_the_results": {"notes": ["The free electrons' plasma energy is 1.79 eV (1.5 along a, 1.8 along b and 2.0 along c). The plasmon is given for light polarised along c, where the crystal conducts best. That polarisation's ε₁ first rises through zero at 0.56 eV, but with an ε₂ of 4.7 that is too damped to count as a plasmon. With such a loss a zero counts only if its width is under a fifth of its energy, and this one's width is 0.17 eV, which depends on the assumed damping. The lowest zero that is sharp, or has little loss, is the plasmon at 11.54 eV. By axis, the lowest plasmons are: 0.52 eV along a, none under 8 eV (a zero at 0.60 eV is too damped) along b and none under 8 eV (a zero at 0.56 eV is too damped) along c.", "Up to 8 eV, the mean ε₂ of the transitions between bands has local peaks of 5.8 at 1.7 eV, 8.9 at 3.2 eV, 7.3 at 5.2 eV and 7.2 at 6.9 eV. For light polarised along c, the ε₂ of the transitions between bands is already over 1 at 0.3 eV, the lowest energy that is looked at, so no onset is given. A clear window, in which it stays under 1 just above the plasmon, is looked for only where the plasmon lies under 5 eV.", "At 633 nm, depending on the polarisation, it reflects 31% along a, 23% along b and 25% along c, a contrast of 8 points.", "Between 0.5 and 5 eV, a small sphere of it in water absorbs with its most prominent peak at 2.04 eV, where its cross-section for each volume is 9.8 μm² per μm³ and ε is 3.5 + 6.5i for the polarisation that absorbs most. By 5 eV that cross-section has risen further, to 35. The sphere's plasmon needs ε₁ near −3.5 and a small ε₂.", "From 7.06 eV to 7.54 eV, ε₁ is negative for one polarisation and positive for another, and that is the widest of several such stretches. But to count as hyperbolic it has to be larger in size than ε₂ in both, and no such range is 0.05 eV wide. Within that stretch it comes nearest at 7.24 eV, where ε is −2.2 + 6.8i along a, 0.21 + 5.5i along b and 0.74 + 7.0i along c.", "The remaining notes are on the crystal's structure and ground state.", "The magnetic order is undecided, since the lowest states are too close to rank with confidence.", "The crystal comes out as a metal with its U, which suits insulators: a U favours moments, and an order of charges or orbitals that would open a gap can be missed."]}, "run_times": {"this_property": ["r²SCAN+U single point with independent-particle optics (12 atoms, 768 k-points, 384-point k-mesh for the optics, 114 bands, k·p interpolation between the k-points, spin-polarised): 53 s on 16 vCPUs (AMD EPYC)."]}}